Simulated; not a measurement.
{"material": "amorphous Ga₀.₈La₀.₂O₁.₅ on 4H-SiC", "family": "amorphous insulators on GaN and silicon carbide", "design": {"channel": "4H-SiC", "host": "Ga", "guest": "La", "share": 0.2, "nitrogen": 0}, "what": "one cell of amorphous Ga₀.₈La₀.₂O₁.₅", "formula": "Ga37La9O69", "method": "Quenched from the melt with the learned potential PET-MAD, which also gave the vibrations, and relaxed with its cell in r²SCAN (our DFT code). The gap with vibrations is from one snapshot, so its difference from the gap at rest is noisy. A gap is at Γ. It passes over one filled level for every 20 anions, and up to as many empty ones that are spread over fewer than ten atoms. The optical permittivity is from r²SCAN in VASP.", "check_against_measurements": {"summary": "Barriers for holes were compared with 18 photoemission values from three groups, mostly of simple oxides on GaN. A change of insulator within one group's values was 0.63 eV off, against 1.03 eV for predicting no change, but among the metal oxides alone it was hardly better than predicting no change. Barriers for electrons failed the same check (1.6 eV off, no better than no change), and oxynitrides, the interface's own dipole and the other properties are unchecked.", "properties": {"barrier for holes": {"bar": "missed, with an error in a change of 0.63 eV, where 0.5 was allowed and predicting no change gives 1.03", "least_change_taken_as_resolved": "0.65 eV"}}, "failed": {"barrier for electrons": "an error in a change of 1.63 eV, against a bar of 0.50 and 1.60 for predicting no change"}}, "known_limit": "Against 12 measured cases on GaN and SiC, ten of this method's conduction edges were within about 0.8 eV, as often high as low. MgO's was about 3 eV too low, and that of an oxide of Al and Ti 1.5 eV too high. So a change in the barrier for electrons between insulators was no better than predicting none.", "caveats": ["By our own rule, a cell is partly crystallised if its cations' strongest Bragg peak is over half a perfect crystal's. Glassy ones have 0.15 to 0.4 of it, and some lie between.", "The hybrid's gaps of these glasses can miss those of real films by about 2 eV either way. Silica's is 9.9 eV against a measured 8.9 (Afanas'ev and Stesmans, 2000), and MgO's barriers on GaN are 2.3 eV for holes and 0.1 for electrons, against a measured 1.2 and 2.8 (Supardan and colleagues, 2019)."], "quench_ps": 14.4, "partly_crystallised": false, "density_g_cm3": 5.239, "optical_permittivity_zz": 3.576, "gap_ev": {"r2scan": 3.148, "hse06": 4.24, "dielectric_dependent_pbe0": 5.265, "dielectric_dependent_pbe0_with_vibrations": 4.931}, "cations": {"Ga": {"anions_around": 4.405, "median_bond_angstrom": 1.884}, "La": {"anions_around": 7.556, "median_bond_angstrom": 2.565}}, "largest_force_left_ev_angstrom": 0.055, "structure_from_learned_potential": {"lattice_angstrom": [[11.609, 0.0, 0.0], [0.0, 11.609, 0.0], [0.0, 0.0, 11.609]], "sites_fractional": [["O", 0.2947, 0.3977, 0.7641], ["Ga", 0.4915, 0.8044, 0.8498], ["O", 0.9824, 0.0163, 0.0901], ["O", 0.7073, 0.5652, 0.956], ["Ga", 0.8938, 0.3101, 0.9464], ["O", 0.6863, 0.1221, 0.6751], ["La", 0.8029, 0.1314, 0.5007], ["La", 0.793, 0.7333, 0.8516], ["Ga", 0.0089, 0.9604, 0.764], ["O", 0.9511, 0.458, 0.2945], ["O", 0.1246, 0.5964, 0.4433], ["Ga", 0.3882, 0.911, 0.0969], ["O", 0.5347, 0.8657, 0.1634], ["Ga", 0.1587, 0.5258, 0.5829], ["O", 0.2269, 0.1785, 0.981], ["La", 0.3384, 0.0837, 0.8426], ["Ga", 0.9868, 0.7166, 0.6376], ["Ga", 0.2711, 0.2978, 0.6423], ["O", 0.2277, 0.0936, 0.4708], ["Ga", 0.1716, 0.1221, 0.3279], ["O", 0.4254, 0.081, 0.0703], ["O", 0.6266, 0.8767, 0.792], ["O", 0.9085, 0.9716, 0.3898], ["O", 0.106, 0.8086, 0.0013], ["O", 0.144, 0.9769, 0.8578], ["Ga", 0.6509, 0.231, 0.7776], ["O", 0.3292, 0.7812, 0.1889], ["O", 0.7636, 0.4716, 0.4964], ["Ga", 0.798, 0.8453, 0.4512], ["O", 0.7364, 0.5762, 0.238], ["O", 0.6046, 0.2691, 0.1243], ["Ga", 0.1913, 0.8448, 0.2438], ["O", 0.1254, 0.3759, 0.5993], ["O", 0.0032, 0.3384, 0.8319], ["O", 0.5932, 0.748, 0.9628], ["O", 0.7014, 0.8745, 0.3197], ["O", 0.1869, 0.816, 0.406], ["Ga", 0.5646, 0.144, 0.0287], ["Ga", 0.4949, 0.3916, 0.1439], ["O", 0.3108, 0.5671, 0.5561], ["O", 0.3901, 0.6503, 0.9243], ["Ga", 0.5362, 0.5927, 0.9788], ["Ga", 0.7392, 0.6079, 0.5865], ["O", 0.5706, 0.108, 0.3137], ["Ga", 0.6704, 0.0094, 0.2446], ["Ga", 0.0767, 0.5583, 0.3028], ["La", 0.4298, 0.1381, 0.475], ["O", 0.7975, 0.8729, 0.0062], ["O", 0.2812, 0.9307, 0.6733], ["O", 0.4182, 0.7499, 0.7192], ["O", 0.1557, 0.583, 0.9802], ["Ga", 0.0469, 0.8992, 0.4514], ["O", 0.7033, 0.7134, 0.4765], ["O", 0.5971, 0.363, 0.6977], ["Ga", 0.1167, 0.9687, 0.0162], ["Ga", 0.7742, 0.2523, 0.1474], ["O", 0.8205, 0.39, 0.0759], ["O", 0.412, 0.7751, 0.4637], ["O", 0.6534, 0.5889, 0.7238], ["O", 0.0988, 0.9769, 0.3007], ["Ga", 0.0478, 0.6746, 0.0563], ["Ga", 0.7923, 0.5443, 0.0912], ["O", 0.4906, 0.3729, 0.3038], ["Ga", 0.3144, 0.1927, 0.1113], ["Ga", 0.0387, 0.3423, 0.2067], ["O", 0.9858, 0.804, 0.7729], ["O", 0.3527, 0.3318, 0.504], ["O", 0.1216, 0.6439, 0.6805], ["O", 0.8934, 0.0327, 0.8345], ["La", 0.3004, 0.5882, 0.1285], ["O", 0.8647, 0.6293, 0.678], ["La", 0.4401, 0.5319, 0.716], ["O", 0.159, 0.4494, 0.2177], ["Ga", 0.6724, 0.4618, 0.8285], ["Ga", 0.8549, 0.024, 0.9863], ["O", 0.9487, 0.7772, 0.4945], ["La", 0.2143, 0.755, 0.8375], ["O", 0.8033, 0.1111, 0.2396], ["O", 0.3652, 0.1655, 0.6622], ["O", 0.618, 0.2527, 0.4796], ["Ga", 0.1918, 0.0519, 0.617], ["O", 0.532, 0.512, 0.5082], ["Ga", 0.6442, 0.9695, 0.6672], ["Ga", 0.2791, 0.6826, 0.44], ["O", 0.9119, 0.2382, 0.5944], ["Ga", 0.4022, 0.4605, 0.4278], ["O", 0.8187, 0.179, 0.0096], ["Ga", 0.6289, 0.3929, 0.5462], ["O", 0.2332, 0.9651, 0.1257], ["O", 0.6625, 0.0299, 0.0791], ["O", 0.2999, 0.1788, 0.2654], ["O", 0.5254, 0.4591, 0.8925], ["Ga", 0.6469, 0.8701, 0.0505], ["O", 0.5112, 0.9708, 0.5788], ["O", 0.3586, 0.5837, 0.3327], ["Ga", 0.0237, 0.2824, 0.6863], ["O", 0.5445, 0.167, 0.8766], ["O", 0.0507, 0.9749, 0.6027], ["O", 0.152, 0.1811, 0.7053], ["O", 0.0348, 0.1973, 0.2848], ["La", 0.1792, 0.3751, 0.9317], ["O", 0.026, 0.3146, 0.0548], ["O", 0.099, 0.6923, 0.211], ["Ga", 0.6045, 0.2634, 0.3196], ["O", 0.7692, 0.9385, 0.5752], ["O", 0.7612, 0.3315, 0.8436], ["Ga", 0.9536, 0.0493, 0.2481], ["O", 0.3859, 0.8939, 0.9318], ["O", 0.3588, 0.3488, 0.0799], ["O", 0.7528, 0.3204, 0.2971], ["Ga", 0.405, 0.8564, 0.5992], ["O", 0.5094, 0.5496, 0.1301], ["La", 0.5578, 0.7131, 0.3271], ["Ga", 0.7974, 0.4695, 0.3386], ["O", 0.9014, 0.64, 0.0277]]}, "structure_after_r2scan": {"lattice_angstrom": [[12.097, 0.005, 0.063], [0.005, 11.548, 0.141], [0.063, 0.141, 11.196]], "sites_fractional": [["O", 0.3095, 0.3815, 0.774], ["Ga", 0.4963, 0.7994, 0.8545], ["O", 0.9858, 0.012, 0.0847], ["O", 0.7139, 0.572, 0.9606], ["Ga", 0.8896, 0.3052, 0.94], ["O", 0.6885, 0.1212, 0.678], ["La", 0.7985, 0.1412, 0.4957], ["La", 0.7851, 0.7449, 0.8538], ["Ga", 0.0127, 0.9698, 0.7594], ["O", 0.953, 0.4512, 0.3009], ["O", 0.1319, 0.5873, 0.4455], ["Ga", 0.3848, 0.9036, 0.1005], ["O", 0.5228, 0.8588, 0.1704], ["Ga", 0.1524, 0.5412, 0.6004], ["O", 0.2328, 0.1868, 0.9792], ["La", 0.3457, 0.0867, 0.8483], ["Ga", 0.9698, 0.723, 0.6446], ["Ga", 0.2648, 0.2979, 0.6439], ["O", 0.2365, 0.0718, 0.4604], ["Ga", 0.1728, 0.1068, 0.3186], ["O", 0.4215, 0.0841, 0.0769], ["O", 0.6236, 0.8726, 0.7837], ["O", 0.9083, 0.9728, 0.3899], ["O", 0.112, 0.804, 0.9886], ["O", 0.1475, 0.978, 0.8499], ["Ga", 0.648, 0.2301, 0.7805], ["O", 0.3217, 0.7696, 0.1825], ["O", 0.7512, 0.4728, 0.5036], ["Ga", 0.7995, 0.8446, 0.4394], ["O", 0.7504, 0.5768, 0.2392], ["O", 0.6098, 0.2676, 0.1258], ["Ga", 0.1885, 0.8307, 0.2411], ["O", 0.1294, 0.3899, 0.6254], ["O", 0.9919, 0.3379, 0.8226], ["O", 0.6028, 0.7574, 0.9752], ["O", 0.7134, 0.8682, 0.2943], ["O", 0.1857, 0.8078, 0.4091], ["Ga", 0.5593, 0.1403, 0.0381], ["Ga", 0.5077, 0.3968, 0.1118], ["O", 0.2955, 0.5989, 0.597], ["O", 0.4209, 0.6473, 0.9198], ["Ga", 0.5545, 0.6029, 0.997], ["Ga", 0.7327, 0.6105, 0.5921], ["O", 0.5845, 0.1099, 0.3257], ["Ga", 0.685, 0.0185, 0.2549], ["Ga", 0.078, 0.5496, 0.3051], ["La", 0.4214, 0.1437, 0.4587], ["O", 0.7927, 0.8862, 0.0058], ["O", 0.2834, 0.9209, 0.672], ["O", 0.4258, 0.7524, 0.718], ["O", 0.1698, 0.5777, 0.971], ["Ga", 0.046, 0.8948, 0.45], ["O", 0.7014, 0.7165, 0.4748], ["O", 0.5849, 0.3658, 0.7111], ["Ga", 0.1178, 0.9625, 0.0139], ["Ga", 0.7731, 0.2537, 0.147], ["O", 0.8219, 0.3893, 0.0709], ["O", 0.411, 0.7763, 0.4556], ["O", 0.6432, 0.585, 0.7299], ["O", 0.0945, 0.9653, 0.2963], ["Ga", 0.059, 0.666, 0.044], ["Ga", 0.8085, 0.5458, 0.0908], ["O", 0.4854, 0.3642, 0.2909], ["Ga", 0.3198, 0.2063, 0.1097], ["Ga", 0.0376, 0.3352, 0.2081], ["O", 0.9542, 0.8238, 0.7694], ["O", 0.3424, 0.3344, 0.5013], ["O", 0.0987, 0.6567, 0.6943], ["O", 0.9145, 0.0621, 0.8291], ["La", 0.3048, 0.573, 0.1287], ["O", 0.8528, 0.6321, 0.6839], ["La", 0.437, 0.5306, 0.7274], ["O", 0.1537, 0.4408, 0.2143], ["Ga", 0.6713, 0.46, 0.8418], ["Ga", 0.8637, 0.0276, 0.9791], ["O", 0.9435, 0.7756, 0.4899], ["La", 0.2249, 0.7671, 0.8182], ["O", 0.8112, 0.1164, 0.2432], ["O", 0.3466, 0.1544, 0.6543], ["O", 0.6048, 0.2605, 0.4857], ["Ga", 0.2009, 0.049, 0.6165], ["O", 0.5185, 0.5124, 0.5053], ["Ga", 0.6359, 0.9722, 0.6564], ["Ga", 0.2807, 0.6813, 0.4482], ["O", 0.9208, 0.2463, 0.5691], ["Ga", 0.4087, 0.4471, 0.4112], ["O", 0.8154, 0.1759, 0.0084], ["Ga", 0.6177, 0.3992, 0.553], ["O", 0.2323, 0.9598, 0.124], ["O", 0.6555, 0.0318, 0.0913], ["O", 0.2947, 0.181, 0.2658], ["O", 0.5433, 0.4456, 0.942], ["Ga", 0.6501, 0.8733, 0.0727], ["O", 0.5041, 0.9797, 0.5736], ["O", 0.3495, 0.5775, 0.3405], ["Ga", 0.0208, 0.2798, 0.6753], ["O", 0.5421, 0.1645, 0.8796], ["O", 0.0638, 0.97, 0.5987], ["O", 0.1449, 0.1816, 0.6928], ["O", 0.0409, 0.1871, 0.2837], ["La", 0.1624, 0.3715, 0.9195], ["O", 0.0185, 0.3075, 0.0522], ["O", 0.1018, 0.6835, 0.2063], ["Ga", 0.605, 0.2703, 0.3186], ["O", 0.7528, 0.9441, 0.5553], ["O", 0.758, 0.3302, 0.8388], ["Ga", 0.9563, 0.0482, 0.246], ["O", 0.3903, 0.8931, 0.9305], ["O", 0.3628, 0.3604, 0.0787], ["O", 0.7507, 0.3213, 0.3029], ["Ga", 0.4079, 0.8583, 0.5938], ["O", 0.5137, 0.5581, 0.1505], ["La", 0.554, 0.7087, 0.3276], ["Ga", 0.8032, 0.4671, 0.3447], ["O", 0.9161, 0.6349, 0.0193]]}, "run_times": ["r²SCAN and HSE06 on the channel's crystal in our DFT code (8 atoms): 8 s on 16 vCPUs (Intel Xeon).", "melt, quench and vibrations of the glass with PET-MAD, 6 runs (115 atoms): 2,805 to 3,115 s each on 4 vCPUs (AMD EPYC).", "r²SCAN relaxation of the glass in our DFT code, 6 runs (115 atoms): 160 to 260 s each on 16 vCPUs (AMD EPYC, Intel Xeon).", "levels of the glass in our DFT code, once with HSE06 and twice with dielectric-dependent PBE0, 6 runs (115 atoms): 448 to 508 s each on 16 vCPUs (AMD EPYC).", "melt and quench of the insulator on the channel with PET-MAD, 10 runs (290 atoms): 1,436 to 1,788 s each on 16 vCPUs (AMD EPYC).", "r²SCAN relaxation of the stack in our DFT code, 10 runs (386 atoms): 267 to 905 s each on 16 vCPUs (AMD EPYC, Intel Xeon)."]}